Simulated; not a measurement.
{"formula": "Y2Pt3CuGa4", "space_group": "P-4m2", "property": "electric field gradients and quadrupole couplings", "method": {"name": "r²SCAN", "program": "dft", "known_error": "These runs use's own PAW data, which differ from the ground state's."}, "notes": ["The gradients are for atoms at rest. Vzz is the tensor's principal value of largest size. A coupling is the size of eQVzz/h, for the isotope's tabulated quadrupole moment Q (Stone, IAEA, INDC(NDS)-0833, 2021). A site's number counts its element's sites in the structure's order.", "Spin–orbit coupling is left out, which can move the gradients at and beside Pt. In our tests it moved some heavy elements' by next to nothing, and Bi's in Bi₂Se₃ by over half."], "caution": "Some of these results are doubtful; see the notes after them.", "structure": {"cell": {"a": 4.13, "c": 10.608}, "sites": [["Y", "2g", 0, 0.5, 0.2511], ["Pt", "1a", 0, 0, 0], ["Pt", "2g", 0, 0.5, 0.6392], ["Cu", "1b", 0.5, 0.5, 0], ["Ga", "1c", 0.5, 0.5, 0.5], ["Ga", "1d", 0, 0, 0.5], ["Ga", "2g", 0, 0.5, 0.8706]], "relaxed_in": "r²SCAN", "starting_structure": "a calculated one from the Alexandria database"}, "values": {"sites": {"Y": {"Vzz_1e21_V_per_m2": 5.19, "asymmetry": 0.1}, "Pt1": {"Vzz_1e21_V_per_m2": -5.35, "asymmetry": 0.0, "Vzz_axis": "along c"}, "Pt2": {"Vzz_1e21_V_per_m2": 1.69, "asymmetry": 0.76, "Vzz_axis": "at right angles to c"}, "Cu": {"Vzz_1e21_V_per_m2": 2.23, "asymmetry": 0.0, "isotope": "63Cu", "quadrupole_coupling_size_MHz": 11.9, "highest_NQR_line_MHz": 5.94}, "Ga1": {"Vzz_1e21_V_per_m2": -3.01, "asymmetry": 0.0, "isotope": "69Ga", "quadrupole_coupling_size_MHz": 12.4, "highest_NQR_line_MHz": 6.22}, "Ga2": {"Vzz_1e21_V_per_m2": -2.87, "asymmetry": 0.0, "isotope": "69Ga", "quadrupole_coupling_size_MHz": 11.9, "highest_NQR_line_MHz": 5.93}, "Ga3": {"Vzz_1e21_V_per_m2": 4.46, "asymmetry": 0.36, "isotope": "69Ga", "quadrupole_coupling_size_MHz": 18.4, "highest_NQR_line_MHz": 9.41}}}, "ground_state": {"method": "r²SCAN", "program": "dft", "energy_above_hull_meV_per_atom": 24, "magnetic_order": "none"}, "notes_on_the_results": {"notes": ["At Pt2, a coarser mesh of k-points changes the gradient by 8%.", "By Löwdin's projections in the DFT code, Pt1's d orbitals hold 9.03 electrons, and dxy + dx²−y² − (dxz + dyz)/2 − dz² is −0.01, with z along the axis of Vzz; Pt2's d orbitals hold 9.00 electrons, and dxy + dx²−y² − (dxz + dyz)/2 − dz² is −0.01, with z along the axis of Vzz. These counts move charge from anions to cations, so they compare only between sites with like neighbours, and to about 0.03 electron. A positive imbalance makes Vzz more positive, but uneven p orbitals, which aren't counted, often outweigh it.", "The gradient at Pt1 and Pt2 is what is left of large parts that cancel.", "At Y, Cu, Ga1, Ga2 and Ga3, a coarser mesh of k-points may change the gradient by up to a quarter, or by 0.04 × 10²¹ V/m² where it is small.", "We haven't compared a gradient at Pt1 and Pt2 with measurement, so the known error doesn't cover it."]}, "run_times": {"this_property": ["r²SCAN single point with electric field gradients (10 atoms, 2,250 k-points): 1.8 min on 4 vCPUs (Intel Xeon).", "r²SCAN single point with electric field gradients on a coarser k-mesh as a check (10 atoms, 968 k-points): 1.8 min on 4 vCPUs (Intel Xeon).", "r²SCAN single point (10 atoms, 486 k-points): 57 s on 4 vCPUs (AMD EPYC).", "Together these used 18 vCPU-minutes."]}}